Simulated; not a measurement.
{"formula": "K2Mg2InCl7", "space_group": "I4/mmm", "property": "refractive index and optical absorption", "method": {"name": "r²SCAN+rVV10 by independent particles, moved to HSE06's gap, without excitons, local fields, phonons or spin–orbit coupling", "program": "dft", "known_error": "In our tests on 54 crystals with direct gaps over 1.2 eV, it missed the refractive index measured below the gap by 3% on average, while Abbe numbers were about a quarter too high, and absorption near the edge was often only half the measured."}, "notes": ["The onsets rest on HSE06's gap, which is too narrow in such halides, and leave out excitons, which lower a real edge and so take back part of that error. In our tests on five, that gap lay from 1.5 eV under the measured edge of absorption to 0.3 above it.", "Coordinates of k are in the reciprocal axes of the conventional cell.", "The remaining notes are on the crystal's structure and ground state.", "The gap of a halide in r²SCAN+rVV10 is typically 25 to 35% too narrow, by our tests."], "values": {"refractive_index_at_long_wavelengths": 1.76, "electronic_permittivity": 3.1, "refractive_index_at_589_nm": 1.8, "refractive_index_at_589_nm_by_polarisation": {"across c": 1.8, "along c": 1.79}, "birefringence_at_long_wavelengths": 0.005, "birefringence_at_589_nm": 0.007, "abbe_number": 30, "onset_of_direct_absorption_at_1_per_μm_eV": 5.07, "onset_above_band_gap_eV": 0.08, "onset_of_direct_absorption_at_10_per_μm_eV": 5.31, "direct_absorption_at_589_nm_per_μm": 0, "efficiency_of_an_ideal_solar_cell_0.5_μm_thick_by_direct_absorption_percent": 0.0}, "structure": {"cell": {"a": 4.922, "c": 25.278}, "sites": [["K", "4e", 0, 0, 0.182], ["Mg", "4e", 0, 0, 0.4001], ["In", "2a", 0, 0, 0], ["Cl", "2b", 0, 0, 0.5], ["Cl", "4e", 0, 0, 0.3031], ["Cl", "8g", 0, 0.5, 0.0967]], "relaxed_in": "r²SCAN+rVV10", "starting_structure": "a calculated one from the Alexandria database"}, "ground_state": {"method": "r²SCAN+rVV10", "program": "dft", "energy_above_hull_meV_per_atom": 30, "magnetic_order": "none"}, "notes_on_the_results": {"notes": ["Every transition is moved up by 0.58 eV, which makes the least direct gap 5.07 eV, as in HSE06. The band gap in HSE06 is 4.99 eV, and without phonons nothing is absorbed between the two.", "The transition across r²SCAN+rVV10's least direct gap, at the zone-boundary point k = (0.5, 0, 0.5), is allowed: its Kane energy 2|p|²/m is 2.84 eV, as a mean over polarisations (4.3 across c and 0.00 along c).", "Some polarisation reaches 1 per μm at 5.07 eV, and at 5.52 eV all of them do, a spread of 0.46 eV. By axis, it is first reached at 5.07 eV across c and 5.52 eV along c.", "Up to 12 eV, the mean ε₂, smoothed by 0.1 eV, has peaks of 3.8 at 5.8 eV, 3.0 at 6.6 eV, 2.7 at 8.9 eV and 5.2 at 10.4 eV."]}, "run_times": {"this_property": ["HSE06 single point with band energies (12 atoms, 25 k-points, bands at 3 k-points): 11 s on 16 vCPUs (AMD EPYC).", "r²SCAN+rVV10 single point with independent-particle optics (12 atoms, 64 k-points, 106 bands, k·p interpolation between the k-points): 45 s on 4 vCPUs (Intel Xeon).", "r²SCAN+rVV10 single point with independent-particle optics (12 atoms, 64 k-points, 1 k-point for the optics, 29 empty bands): 17 s on 4 vCPUs (AMD EPYC).", "Together these used 7.1 vCPU-minutes."]}}